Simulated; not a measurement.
{"formula": "ErAuPb", "space_group": "F-43m", "property": "orbital make-up of the electronic states", "method": {"name": "r²SCAN, with Löwdin's projections of the states", "program": "our DFT code", "known_error": "In our tests on 61 crystals, our DFT code and VASP agreed within 0.05 eV on a centre and 1 point on a share nine times in ten, but another choice of orbitals often changes a share by 10 to 60% of itself, and typically moves a centre by 0.1 eV, or by 0.3 for an early metal's d and 0.7 for a metal's p."}, "notes": ["Our DFT code projects the states on free atoms' orbitals, made orthogonal by Löwdin's method, and our own script averages over energy, so counts and shares are approximate.", "A shell's centre is the mean energy of the middle 80% of its filled states, over all its element's atoms, and its marks are the means around their 10% and 90% points. Its count includes its share of the bonds, so a formally empty shell has one too.", "Energies are from the Fermi level, and states are counted down to −12 eV, or −17 for Er 5d, Pb 6s and Pb 6p. A shell may have gaps between its marks, so its centre is a mean and needn't be a level. Weight in a distant band can pull a mark far out, and the centre too.", "Densities of states are of both spins, and are converged to about 5%, except beside narrow peaks and in dips. Those at the Fermi level are averaged over about 0.1 eV, so beside a steep edge they take in its tail.", "The rest of the states lies in shells that aren't named, such as most elements' outer s, or in no orbital, as between the atoms. Most metals' empty p shells aren't projected on, so their neighbours' counts and shares take in part of that weight.", "The d shell of Er is wide enough to take in part of the neighbours' states, so its weight in the filled states and at the Fermi level can be too high.", "These states are calculated without spin–orbit coupling, which would split Au 5d and Pb 6p.", "The remaining notes are on the crystal's structure and ground state.", "Er is calculated as trivalent, with its 4f electrons held in the core, so their moment and levels are left out. Its PAW file is pslibrary's, regenerated with an added f projector that was set by agreement with VASP.", "The ground state's values with spin–orbit coupling are our DFT code's without it, plus the changes that VASP finds in r²SCAN, since our DFT code can't add it with our PAW files that hold 4f electrons in the core."], "caution": "The crystal's structure or ground state is in some doubt; see the notes after the results.", "structure": {"cell": {"a": 6.739}, "sites": [["Er", "4a", 0, 0, 0], ["Au", "4c", 0.25, 0.25, 0.25], ["Pb", "4b", 0.5, 0.5, 0.5]], "relaxed_in": "r²SCAN", "starting_structure": "a measured one from the Crystallography Open Database"}, "values": {"filled_shells": {"Er 5d": {"electrons_per_atom": 2.1, "centre_eV": -2.99, "lower_mark_eV": -7.6, "upper_mark_eV": -0.8}, "Au 5d": {"electrons_per_atom": 9.5, "centre_eV": -5.66, "lower_mark_eV": -6.1, "upper_mark_eV": -5.0}, "Pb 6s": {"electrons_per_atom": 1.6, "centre_eV": -9.26, "lower_mark_eV": -10.3, "upper_mark_eV": -4.2}, "Pb 6p": {"electrons_per_atom": 3.1, "centre_eV": -2.83, "lower_mark_eV": -6.1, "upper_mark_eV": -1.2}}, "states_at_the_fermi_level_per_eV_per_atom": 0.038, "mean_states_per_eV_per_atom_in_ranges_from_the_fermi_level": {"−1.5 to 0 eV": 0.4, "−0.3 to 0 eV": 0.053, "0 to 0.3 eV": 0.073, "0 to 1.5 eV": 0.37}, "shares_at_the_fermi_level_percent": {"Er 5d": 66, "Pb 6p": 21, "Au 5d": 6, "the rest": 7}, "states_at_the_fermi_level_per_eV_per_atom_of_its_element": {"Er 5d": 0.076, "Au 5d": 0.007, "Pb 6s": 0.0, "Pb 6p": 0.024}}, "ground_state": {"method": "r²SCAN", "program": "our DFT code", "energy_above_hull_meV_per_atom": 0, "magnetic_order_without_4f_moments": "none"}, "notes_on_the_results": {"notes": ["Within 1.5 eV of the Fermi level the density of states, per eV and atom and averaged over about 0.1 eV, is highest (1.22) at the lower end of that range. Within 1.5 eV of the Fermi level it is lowest (0.028) at −0.05 eV.", "The remaining notes are on the crystal's structure and ground state.", "The ground state's bands, in r²SCAN, touch or overlap only slightly, and that functional can close a real gap."]}, "run_times": {"this_property": ["Our DFT code, r²SCAN single point with density of states (3 atoms, 9×9×9 k-mesh, 17×17×17 k-mesh for the density of states): 16 s on 4 vCPUs (AMD EPYC)."]}}